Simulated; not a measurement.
{"formula": "BaPbHgCl6", "space_group": "P-31c", "property": "relaxed structure and formation energy", "method": {"name": "r²SCAN+rVV10", "program": "dft"}, "notes": ["A learned potential took the relaxation's first steps, and DFT finished it. No distortion of lower symmetry was looked for, except any that an order of spins or orbitals brings, so the crystal may be unstable against one.", "The values with spin–orbit coupling rest on a further run, with no atom moved. All the others leave it out. In our tests on four compounds of Pb, formation energies lay 0.12 eV per atom below measured enthalpies on average without the coupling, and 0.03 below with it.", "The hull is built from a list of measured and predicted phases of these elements, in the same method. Most of those were relaxed by a learned potential and then loosely by DFT, which in a few left the potential's cell as it was.", "Without spin–orbit coupling, which lowers free atoms of Tl, Pb, Bi and Po, the cohesive energy is too high.", "The formation energy is relative to bcc Ba, fcc Pb, solid Hg and Cl₂ molecules.", "Our list of phases has no other structure of this formula, so none was compared.", "Without spin–orbit coupling, the gap in r²SCAN+rVV10 of a halide of Tl or Pb is typically about 10% too narrow."], "values": {"formation_energy_eV_per_atom": -1.689, "energy_above_hull_meV_per_atom": 91, "cohesive_energy_eV_per_atom": 3.24, "band_gap_eV": 3.28, "gap_is_direct": true, "least_direct_gap_eV": 3.28, "density_g_per_cm3": 4.39, "volume_Å3_per_atom": 31.85, "magnetic_order": "none", "formation_energy_with_spin_orbit_eV_per_atom": -1.649, "band_gap_with_spin_orbit_eV": 3.26, "least_direct_gap_with_spin_orbit_eV": 3.26, "dimensions_of_bonding": 3, "is_polar": false, "nearest_neighbours_Å": {"Hg–Cl": 2.68, "Pb–Cl": 2.88, "Ba–Cl": 3.07}, "neighbours": {"Ba": "6 Cl at 3.07 Å [BaCl₆ octahedron]", "Pb": "6 Cl at 2.88 Å [PbCl₆ octahedron, angles 80 to 93°]", "Hg": "6 Cl at 2.68 Å [HgCl₆ octahedron]", "Cl": "1 Hg at 2.68 Å, 1 Pb at 2.88 Å and 1 Ba at 3.07 Å"}, "lowest_mixture_of_other_formulas": [{"formula": "BaCl2", "space_group": "Pnma", "share_of_atoms": 0.333, "formation_energy_eV_per_atom": -3.03, "structure_is_from": "the Materials Project"}, {"formula": "HgCl2", "space_group": "Pnma", "share_of_atoms": 0.333, "formation_energy_eV_per_atom": -0.845, "structure_is_from": "the Materials Project"}, {"formula": "PbCl2", "space_group": "Pnma", "share_of_atoms": 0.333, "formation_energy_eV_per_atom": -1.464, "structure_is_from": "the Materials Project"}], "energy_above_that_mixture_meV_per_atom": 91}, "structure": {"cell": {"a": 7.151, "c": 12.949}, "sites": [["Ba", "2b", 0, 0, 0], ["Pb", "2c", "1/3", "2/3", 0.25], ["Hg", "2d", "2/3", "1/3", 0.25], ["Cl", "12i", 0.0218, 0.3693, 0.6297]], "relaxed_in": "r²SCAN+rVV10", "before_relaxation": {"source": "a calculated one from the Alexandria database", "space_group": "P-31c", "cell": {"a": 7.248, "c": 13.318}, "sites": [["Ba", "2b", 0, 0, 0], ["Pb", "2c", "1/3", "2/3", 0.25], ["Hg", "2d", "2/3", "1/3", 0.25], ["Cl", "12i", 0.02, 0.3654, 0.6323]]}}, "notes_on_the_results": {"notes": ["Through its 6 Cl, Ba shares corners with 6 Pb and 6 Hg. Through its 6 Cl, Pb shares edges with 3 Hg, and corners with 6 Ba. Through its 6 Cl, Hg shares edges with 3 Pb, and corners with 6 Ba.", "No moments survive from a start with parallel spins.", "The band gap is direct, at M."], "on_the_method": {"known_error": "On compounds with a large volume per atom in our tests, it missed measured formation enthalpies by 0.06 eV per atom and volumes by 1.7% on average. Its competing phases and elements may have used any of our builds. Put on one zero, their energies agreed within 0.13 meV per atom in nine of ten, but about one magnetic run in fifty ended in another state."}}, "run_times": {"relaxation_and_ground_state": ["The learned potential PET-MAD, first guess at the structure, which DFT may not use (18 atoms): 17 s on 4 vCPUs (AMD EPYC).", "r²SCAN+rVV10 single point, 2 runs (18 atoms): 6 s (75 k-points) and 14 s (32 k-points, spin-polarised) on 16 vCPUs (Intel Xeon).", "r²SCAN+rVV10 single point (18 atoms, 12 k-points): 17 s on 4 vCPUs (Intel Xeon).", "r²SCAN+rVV10 relaxation (18 atoms, 32 k-points, 6 steps): 9 s on 16 vCPUs (Intel Xeon).", "r²SCAN+rVV10 single point with band energies (18 atoms, 32 k-points, bands at 25 k-points): 13 s on 16 vCPUs (Intel Xeon).", "r²SCAN+rVV10 single point with band energies (18 atoms, 32 k-points, bands at 6 k-points): 30 s on 4 vCPUs (Intel Xeon).", "r²SCAN+rVV10+SOC single point with band energies (18 atoms, 12 k-points, bands at 8 k-points): 19 s on 16 vCPUs (Intel Xeon).", "Together these used 21 vCPU-minutes."]}}